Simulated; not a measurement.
{"formula": "YIrZn", "space_group": "P-62m", "property": "electric field gradients and quadrupole couplings", "method": {"name": "r²SCAN", "program": "dft", "known_error": "These runs use's own PAW data, which differ from the ground state's."}, "notes": ["The gradients are for atoms at rest. Vzz is the tensor's principal value of largest size. A coupling is the size of eQVzz/h, for the isotope's tabulated quadrupole moment Q (Stone, IAEA, INDC(NDS)-0833, 2021). A site's number counts its element's sites in the structure's order.", "Spin–orbit coupling is left out, which can move the gradients at and beside Ir. In our tests it moved some heavy elements' by next to nothing, and Bi's in Bi₂Se₃ by over half."], "caution": "Some of these results are doubtful; see the notes after them.", "structure": {"cell": {"a": 7.068, "c": 3.928}, "sites": [["Y", "3f", 0.4074, 0, 0], ["Ir", "1a", 0, 0, 0], ["Ir", "2d", "1/3", "2/3", 0.5], ["Zn", "3g", 0.7555, 0, 0.5]], "relaxed_in": "r²SCAN", "starting_structure": "a calculated one from the Open Quantum Materials Database"}, "values": {"sites": {"Y": {"Vzz_1e21_V_per_m2": -3.12, "asymmetry": 0.69}, "Ir1": {"Vzz_1e21_V_per_m2": -4.38, "asymmetry": 0.0, "Vzz_axis": "along c", "isotope": "191Ir", "quadrupole_coupling_size_MHz": 86.4, "highest_NQR_line_MHz": 43.2}, "Ir2": {"Vzz_1e21_V_per_m2": 21.0, "asymmetry": 0.0, "Vzz_axis": "along c", "isotope": "191Ir", "quadrupole_coupling_size_MHz": 415, "highest_NQR_line_MHz": 207}, "Zn": {"Vzz_1e21_V_per_m2": -2.12, "asymmetry": 0.68, "isotope": "67Zn", "quadrupole_coupling_size_MHz": 6.26, "highest_NQR_line_MHz": 1.75}}}, "ground_state": {"method": "r²SCAN", "program": "dft", "energy_above_hull_meV_per_atom": 20, "magnetic_order": "none"}, "notes_on_the_results": {"notes": ["At Ir1, a coarser mesh of k-points changes the gradient by 11%.", "By Löwdin's projections in the DFT code, Ir1's d orbitals hold 8.54 electrons, and dxy + dx²−y² − (dxz + dyz)/2 − dz² is −0.02, with z along the axis of Vzz; Ir2's d orbitals hold 8.37 electrons, and dxy + dx²−y² − (dxz + dyz)/2 − dz² is +0.02, with z along the axis of Vzz. These counts move charge from anions to cations, so they compare only between sites with like neighbours, and to about 0.03 electron. A positive imbalance makes Vzz more positive, but uneven p orbitals, which aren't counted, often outweigh it.", "The gradient at Ir1 and Ir2 is less sure than the known error says.", "At Y and Zn, a coarser mesh of k-points may change the gradient by up to a quarter, or by 0.04 × 10²¹ V/m² where it is small.", "The remaining notes are on the crystal's structure and ground state.", "The crystal lies 20 meV per atom above another structure of this formula, one built by analogy with a form of YRhZn, in space group Pnma."]}, "run_times": {"this_property": ["r²SCAN single point with electric field gradients (9 atoms, 3,024 k-points): 68 s on 4 vCPUs (Intel Xeon).", "r²SCAN single point with electric field gradients on a coarser k-mesh as a check (9 atoms, 1,296 k-points): 73 s on 4 vCPUs (Intel Xeon).", "r²SCAN single point (9 atoms, 637 k-points): 46 s on 4 vCPUs (Intel Xeon).", "Together these used 12 vCPU-minutes."]}}